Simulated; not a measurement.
{"formula": "Ba2Ni2US5", "space_group": "C2/m", "property": "relaxed structure and formation energy", "method": {"name": "r²SCAN", "program": "dft", "known_error": "On compounds of Pa to Cm in our tests, with or without rVV10, it missed over 50 measured formation enthalpies by 0.07 to 0.08 eV per atom and 147 volumes by 2.2% on average. Its competing phases and elements may have used any of our builds. Put on one zero, their energies agreed within 0.13 meV per atom in nine of ten, but about one magnetic run in fifty ended in another state."}, "notes": ["A learned potential took the relaxation's first steps, and DFT finished it. No distortion of lower symmetry was looked for, except any that an order of spins or orbitals brings, so the crystal may be unstable against one.", "The values with spin–orbit coupling rest on a further run, with no atom moved and the spins started along c. All the others leave it out. With Pa to Cm we haven't tested the coupling's effect on the formation energy against measurement, and it can differ much between functionals and between programs.", "The hull is built from a list of measured and predicted phases of these elements, in the same method. Most of those were relaxed by a learned potential and then loosely by DFT, which in a few left the potential's cell as it was.", "In our tests the cohesive energies of 22 transition metals missed by 0.4 eV per atom on average, and a compound carries its elements' errors in proportion.", "In our tests the cohesive energies of Th to Cm missed by up to 1 eV per atom.", "The states at the Fermi level are averaged over about 0.1 eV.", "A label such as S1 counts that element's sites, in the structure's order.", "The formation energy is relative to bcc Ba, ferromagnetic fcc Ni, α-U and orthorhombic S₈.", "Our list of phases has no other structure of this formula, so none was compared.", "A partly filled 5f shell has several states in r²SCAN, and a calculation can end in one that is up to 0.1 eV per atom above the lowest, with another gap and another ranking of the magnetic orders. In our tests, r²SCAN's volumes for metals with moments on uranium ran from 4% too small to 7% too large.", "The moments on uranium are the spins alone, without the orbital moment, which opposes the spin and is usually as large or larger. The real moments on uranium, and their order, may be quite different, and in many such metals they vanish.", "Uranium has no stable isotope, so this crystal is radioactive.", "Without a U, r²SCAN can turn an insulating sulfide or selenide with moments into a metal, as r²SCAN did GaV₄S₈ in our tests, though most such metals had no gap in HSE06 either.", "r²SCAN can give a metal moments that are too large, or that the real one lacks, and can choose the wrong order."], "caution": "Some of these results are doubtful; see the notes after them.", "values": {"formation_energy_eV_per_atom": -1.659, "energy_above_hull_meV_per_atom": 11, "cohesive_energy_eV_per_atom": 5.02, "band_gap_eV": 0.0, "states_at_fermi_level_per_eV_per_atom": 0.24, "unenhanced_sommerfeld_coefficient_mJ_per_K2_per_mol_of_atoms": 0.56, "density_g_per_cm3": 5.79, "volume_Å3_per_atom": 22.68, "magnetic_order": "antiferromagnetic", "kind_of_order_is_decided_in_this_method": true, "net_moment_μB_per_formula_unit": 0.0, "formation_energy_with_spin_orbit_eV_per_atom": -1.66, "band_gap_with_spin_orbit_eV": 0.0, "states_at_fermi_level_with_spin_orbit_per_eV_per_atom": 0.25, "dimensions_of_bonding": 3, "is_polar": false, "nearest_neighbours_Å": {"Ni–S": 2.27, "U–S": 2.66, "Ba–S": 3.08}, "neighbours": {"Ba": "8 S at 3.08 to 3.42 Å", "Ni": "4 S (1 at 2.27, 1 at 2.30 and 2 at 2.31 Å) and 2 U at 3.16 Å [NiS₄ tetrahedron, angles 104 to 123°]", "U": "6 S (2 at 2.66 and 4 at 2.74 Å) and 4 Ni at 3.16 Å [US₆ octahedron, angles 84 to 96°]", "S1": "2 Ni at 2.30 Å (180° apart) and 4 Ba at 3.08 Å", "S2": "2 Ni at 2.31 Å (123° apart), 1 U at 2.66 Å and 3 Ba (2 at 3.23 and 1 at 3.31 Å)", "S3": "1 Ni at 2.27 Å, 2 U at 2.74 Å and 3 Ba (2 at 3.35 and 1 at 3.42 Å)"}, "shortest_distances_of_other_pairs_Å": {"Ba–Ni": 3.6}, "lowest_mixture_of_other_formulas": [{"formula": "Ba2US4", "space_group": "Pbam", "share_of_atoms": 0.7, "formation_energy_eV_per_atom": -2.23, "structure_is_from": "Alexandria"}, {"formula": "Ni3S2", "space_group": "R32", "share_of_atoms": 0.25, "formation_energy_eV_per_atom": -0.432, "structure_is_from": "the Materials Project"}, {"formula": "Ni", "share_of_atoms": 0.05}], "energy_above_that_mixture_meV_per_atom": 11}, "structure": {"cell": {"a": 13.478, "b": 4.055, "c": 9.114, "beta": 114.36}, "sites": [["Ba", "4i", 0.1776, 0, 0.6941], ["Ni", "4i", 0.4497, 0, 0.712], ["U", "2a", 0, 0, 0], ["S", "2d", 0, 0.5, 0.5], ["S", "4i", 0.1375, 0, 0.3101], ["S", "4i", 0.3888, 0, 0.0674]], "relaxed_in": "r²SCAN", "before_relaxation": {"source": "a guess, made by putting other elements into another crystal's structure, and relaxing or resizing it with learned potentials", "space_group": "C2/m", "cell": {"a": 13.6, "b": 3.969, "c": 9.158, "beta": 115.13}, "sites": [["Ba", "4i", 0.1806, 0, 0.6967], ["Ni", "4i", 0.4515, 0, 0.7071], ["U", "2a", 0, 0, 0], ["S", "2d", 0, 0.5, 0.5], ["S", "4i", 0.1363, 0, 0.3083], ["S", "4i", 0.389, 0, 0.0702]]}}, "notes_on_the_results": {"notes": ["Through its 8 S, Ba shares faces with 2 Ba, edges with 5 Ba, 5 Ni and 3 U, and corners with 2 Ba, 3 Ni and 3 U. Through its 4 S, Ni shares edges with 5 Ba and 2 U, and corners with 3 Ba and 3 Ni (Ni–S–Ni 123 to 180°). Through its 6 S, U shares edges with 6 Ba, 4 Ni and 2 U, and corners with 6 Ba.", "The relaxed crystal is itself among the listed phases, one built by analogy with a form of Ba₂Cu₂US₅.", "Against the structure on which the magnetic orders were first compared, the lowest one's relaxation shifts atoms by up to 0.08 Å.", "Its electrons could fill whole bands, but these overlap the next by at least 0.78 eV. DFT can miss strong correlation in the 5f bands of uranium, so the real states at the Fermi level may be quite different."]}, "run_times": {"relaxation_and_ground_state": ["The learned potential PET-OMat, first guess at the structure, which DFT may not use (10 atoms): 8 s on 4 vCPUs (AMD EPYC).", "r²SCAN single point (10 atoms, 48 k-points, spin-polarised): 2.1 min on 4 vCPUs (Intel Xeon).", "r²SCAN relaxation, 2 runs (spin-polarised): 1.9 min (20 atoms, 90 k-points, 7 steps) and 2.0 min (10 atoms, 200 k-points, 8 steps) on 16 vCPUs (AMD EPYC).", "r²SCAN single point (10 atoms, 225 k-points, light settings): 19 s on 4 vCPUs (Intel Xeon).", "r²SCAN single point, 20 runs (spin-polarised): from 8 s (10 atoms, 225 k-points, light settings) to 75 s (20 atoms, 120 k-points, light settings) on 16 vCPUs, summing to 8.9 min.", "r²SCAN single point with band energies (20 atoms, 225 k-points, bands at 138 k-points, spin-polarised): 57 s on 16 vCPUs (AMD EPYC).", "r²SCAN single point with density of states (20 atoms, 60 k-points, 480-point k-mesh for the density of states, spin-polarised): 35 s on 16 vCPUs (AMD EPYC).", "r²SCAN+SOC single point with density of states (20 atoms, 60 k-points, 480-point k-mesh for the density of states): 1.7 min on 16 vCPUs (AMD EPYC).", "Together these used 4.5 vCPU-hours."]}}